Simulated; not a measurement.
{"formula": "C14H12MnN2O6", "space_group": "P2_1/c", "property": "magnetocrystalline anisotropy and orbital moments", "method": {"name": "r²SCAN with spin–orbit coupling, in the projected form, by second variation, without the spins' canting", "program": "dft", "known_error": "On insulators with first-row d³ or high-spin d⁵ ions in our tests, it missed the measured anisotropy by up to 0.35 meV per magnetic atom. On eight of those in the DFT code, second variation missed by up to 0.13 meV, which was half of that crystal's measured value, and gave the wrong sign for one with a tiny anisotropy. r²SCAN has no unique form for spins that can tilt. On 60 random magnets with small cells, in the DFT code but with older PAW data and coarser k-meshes, the spin–orbit part in its multicollinear form, which we trust less, differed from the projected form's by a median of 21%, and had the other sign for 6."}, "notes": ["These values belong to the calculated collinear order, which may well not be the real one, and another order would have others.", "In the calculated order, spins are opposed in all of the Mn–Mn pairs at 4.88 Å and in none at 6.69 Å. The real crystal's pattern can be another.", "The anisotropy is for 0 K, and includes the dipolar energy.", "The remaining notes are on the crystal's structure and ground state.", "Without a U, the gap in r²SCAN+rVV10 of a compound with moments on an open d shell can be several times too narrow.", "r²SCAN+rVV10 can choose the wrong magnetic order, or give one to a crystal that really has none."], "caution": "Some of these results are doubtful; see the notes after them.", "structure": {"cell": {"a": 14.626, "b": 6.685, "c": 7.102, "beta": 89.34}, "sites": [["N", "4e", 0.491, 0.0857, 0.9685], ["H", "4e", 0.0322, 0.639, 0.89], ["H", "4e", 0.0779, 0.623, 0.0866], ["H", "4e", 0.2034, 0.6329, 0.3066], ["H", "4e", 0.2608, 0.0048, 0.2912], ["H", "4e", 0.3634, 0.7018, 0.4037], ["H", "4e", 0.4214, 0.0744, 0.3957], ["Mn", "2a", 0, 0, 0], ["C", "4e", 0.1282, 0.2268, 0.7322], ["C", "4e", 0.2232, 0.1857, 0.7919], ["C", "4e", 0.2517, 0.5116, 0.3237], ["C", "4e", 0.2841, 0.1561, 0.317], ["C", "4e", 0.34, 0.5506, 0.3791], ["C", "4e", 0.3727, 0.1943, 0.3738], ["C", "4e", 0.4006, 0.109, 0.9068], ["O", "4e", 0.0688, 0.714, 0.9806], ["O", "4e", 0.0698, 0.083, 0.743], ["O", "4e", 0.1077, 0.1019, 0.1748]], "relaxed_in": "r²SCAN+rVV10", "starting_structure": "a measured one from the Crystallography Open Database"}, "values": {"anisotropy_constant_MJ_per_m3": 0.0086, "anisotropy_energy_meV_per_magnetic_atom": 0.019, "easy_axis": "[0.84 0 1]", "hard_axis": "[−0.28 0 1]", "direction_is_clear_of_the_known_error": false}, "ground_state": {"method": "r²SCAN+rVV10", "program": "dft", "energy_above_hull_meV_per_atom": 212, "magnetic_order": "antiferromagnetic"}, "notes_on_the_results": {"notes": ["Spin–orbit coupling is added to the collinear state by second variation. In r²SCAN the spin moments within atomic spheres are Mn ±4.19 μB. Without spin–orbit coupling, and on a rough k-mesh, the gap is about 1.0 eV.", "The easiest direction comes out as [0.84 0 1]. Spins along b cost 0.0187 meV per magnetic atom more, and along [−0.28 0 1], the hardest, 0.0446. The barrier between the first two is K = 0.0086 MJ/m³. K is less than semilocal functionals usually miss by in an insulator, so which direction is easier isn't settled.", "In meV per magnetic atom, the energy along b less that along [0.84 0 1] is made of +0.0069 from spin–orbit coupling in second variation and +0.0118 from the dipolar fields between the atoms (without a sample's shape). Half the change in each element's spin–orbit energy is N +0.0002, H +0.0000, Mn +0.0049, C −0.0005, O +0.0024. That splits what two elements cause together equally between them, and would add up to the first part if second order were exact.", "Orbital moments projected on orthogonalised (Löwdin) atomic orbitals are all under 0.002 μB.", "The dipolar part is summed over the spin density of the run without spin–orbit coupling. It leaves out each atom's field on itself, taking an atom to be all the points that lie nearest to it. With touching spheres as the atoms, it would be +0.0094 meV per magnetic atom, in place of +0.0118.", "In its projected form, r²SCAN sees the spin density only along the direction that is being tested, so a tilt of the spins away from that direction has no exchange field. Symmetry lets the spins cant when they lie along some of these directions. The projected form leaves out the energy of that canting, which can exceed the whole anisotropy, and reverse its sign. Second variation in the multicollinear form, which includes canting but can also give an ion a false anisotropy, above all one of spin ½, would make the whole energy along b less that along [0.84 0 1] +0.0280 meV per magnetic atom, in place of +0.0187.", "The finest k-mesh has 192 points, with a smearing of 0.05 eV. The directions are compared by their free energies at that smearing. The PAW data and the cutoff, of 594 eV, are the defaults of the DFT code."]}, "run_times": {"this_property": ["r²SCAN single point (70 atoms, 24 k-points, spin-polarised): 2.1 min on 8 vCPUs (Intel Xeon).", "NumPy and SciPy, dipolar sum over the spin density: 77 s on 8 vCPUs (Intel Xeon).", "r²SCAN single point with force-theorem magnetic anisotropy, continued from the converged state, 3 runs (70 atoms, 24 k-points, spin-polarised): from 1.8 min to 7.9 min (192-point k-mesh for the non-self-consistent bands) on 8 vCPUs (Intel Xeon), summing to 17 min.", "Together these used 2.8 vCPU-hours."]}}